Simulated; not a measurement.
{"formula": "La2MoO6", "space_group": "P2_1/c", "property": "band gap under pressure", "method": {"name": "r²SCAN, from cells of slightly less and more volume with the shape and atoms relaxed, at 0 K", "program": "dft", "known_error": "In our tests of r²SCAN on nine mostly stiff crystals without moments, the gap's dE/d ln V was on average 1.0 eV from the measured one and its dE/dP 7 meV per GPa, though a soft crystal's error per GPa can be many times that."}, "notes": ["The remaining notes are on the crystal's structure and ground state.", "The gap in r²SCAN is typically 20 to 30% too narrow, by our tests."], "caution": "Some of these results are doubtful; see the notes after them.", "structure": {"cell": {"a": 5.565, "b": 6.258, "c": 9.153, "beta": 122.11}, "sites": [["La", "4e", 0.2842, 0.0862, 0.7507], ["Mo", "2a", 0, 0, 0], ["O", "4e", 0.094, 0.059, 0.2286], ["O", "4e", 0.2082, 0.7357, 0.0747], ["O", "4e", 0.3372, 0.1481, 0.0482]], "relaxed_in": "r²SCAN", "starting_structure": "a calculated one from the Materials Project"}, "values": {"gap_slope_with_pressure_meV_per_GPa": -19.9, "gap_slope_with_log_volume_eV": 1.38, "least_direct_gap_slope_with_log_volume_eV": 0.39, "hydrostatic_bulk_modulus_GPa": 69.4}, "ground_state": {"method": "r²SCAN", "program": "dft", "energy_above_hull_meV_per_atom": 92, "band_gap_eV": 2.73, "magnetic_order": "none"}, "notes_on_the_results": {"notes": ["With 2% less and more volume (steps of 0.02 in ln V), and the shape and atoms relaxed, the pressure changes by +1.55 and −1.23 GPa, which is a bulk modulus of 69.4 GPa. Each 1% of volume changes a by 0.38%, b by −0.08% and c by 0.63%, and the angles too.", "The r²SCAN gap changes by −27 meV when squeezed and by +28 meV when stretched, so dE/d ln V is 1.38 eV and dE/dP is −19.9 meV per GPa.", "The least direct gap changes by −12 meV when squeezed and by +4 meV when stretched, so its dE/d ln V is 0.39 eV and its dE/dP is −5.6 meV per GPa. The two sides differ, so that slope is rough.", "A slope of under 1 eV in the volume is within the method's error, so even its sign is unsure.", "The remaining notes are on the crystal's structure and ground state.", "The crystal lies 92 meV per atom above another structure of this formula, one from the Materials Project in space group I4_1/acd."]}, "run_times": {"this_property": ["r²SCAN relaxation in a fixed cell, 9 runs (18 atoms, 140 k-points): from 12 s (1 step) to 41 s (5 steps) on 16 vCPUs, summing to 3.5 min.", "r²SCAN single point with band energies, 3 runs (18 atoms, 36 k-points, bands at 61 k-points): 8 to 12 s each on 16 vCPUs (AMD EPYC), summing to 29 s.", "Together these used 64 vCPU-minutes."]}}